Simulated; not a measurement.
{"subject": "Segregation of Ti in place of Si to the coincidence interface of Si-terminated CoSi2(111) with β-Si3N4(0001)", "series": ["Guests in place of Si at the coincidence interface of Si-terminated CoSi2(111) with β-Si3N4(0001), in which the guest changes", "Ti in place of Si at the interfaces of CoSi2 (fluorite), in which the other material or the faces that meet changes"], "method": "Plane-wave PAW r²SCAN, at a cutoff of 510 eV, with no spin–orbit coupling, zero-point energy or entropy. The periodic cell has 116 sites and one guest for every 0.49 nm² of the interface, 7.5 Å from its images. Its size is fixed, and its second interface, whose atoms are held, is 15.3 Å away across the CoSi2. The learned potential PET-MAD proposed forms at the interface from 36 starts. r²SCAN relaxed 4 of those forms, mostly the likeliest to be lowest. The perfect crystal, in a cell of 96 sites, was searched likewise. Throughout, the perfect crystal included, the guest replaces one Si atom. It may prefer another sort of site, which isn't compared here. A guest beside a vacancy wasn't tried, and a large one may lie lower there. Nor was it tried on the sites of the Si3N4 or inside that, where it may lie lower. Relaxations ran to 0.015 eV/Å, looser than the program's default, on 6 k-points with a Gaussian smearing of 0.25 eV. Each energy is a single point on 42 k-points, at a smearing of 0.15 eV, with a search for lower electronic states, extrapolated to no smearing. In those the program solves a few k-points and interpolates to the rest, which isn't its default, and the search's trials take a coarser mesh. The other cells' meshes are about as dense. The other methods are such single points on r²SCAN's lowest structures, scaled to their own volume of CoSi2: PBEsol (480 eV, lengths × 0.9993) and RPBE (480 eV, lengths × 1.0144). Neighbours are an element's atoms up to 1.25 times as far as its nearest. A segregation energy is a form's energy less that of the guest's lowest form in the perfect crystal, so a negative one means that the interface binds it. Whether the guest would dissolve or precipitate isn't tested.", "known_errors": "In our tests on 6 cases at interfaces, twice the area moved the lowest segregation energy by 0.04 eV on average (8% of the mean size, and at most 0.11 eV), and the change in the work of separation by 0.07 eV on average (8% of the mean size, and at most 0.18 eV). Harder searches on other potentials found a form over 0.05 eV lower, in the bulk or at the interface, in none of 20 random cases, and on the faces in 4 of 20. None of those tests had a compound wire or SiO2. ", "lab_check": "Too few measurements could be compared to pass or fail our segregation energies at interfaces. Against the only one, a loosely measured enthalpy at Al's interface with Al₂O₃, r²SCAN bound the guest too weakly, by 57% of the measured size.", "clean_interface": {"method": "r²SCAN", "surface_cells_of_wire_and_partner": [4, 1], "angle_between_their_shortest_lattice_vectors_deg": 0.0, "wire_strain_percent": 0, "partner_principal_strains_percent": [-1.2, -1.2], "wire_thickness_A": 15.3, "partner_thickness_A": 11.9, "wire_atoms_in_a_full_layer": 12, "wire_atoms_added_at_the_interface": 0, "wires_outer_layers": [{"atoms": 12, "spacing_from_the_partners_first_layer_A": 2.38}], "pairs_across_the_interface": {"Co-N": {"shortest_A": 2.93}, "Co-Si": {"shortest_A": 2.3, "within_2.84_A": {"pairs_per_nm2": 6.1, "mean_A": 2.3}}, "Si-N": {"shortest_A": 1.77, "within_2.18_A": {"pairs_per_nm2": 8.2, "mean_A": 1.8}}, "Si-Si": {"shortest_A": 2.6, "within_2.66_A": {"pairs_per_nm2": 6.1, "mean_A": 2.6}}}, "a_layer_of_the_wire": "It has 3 planes, over which its values are means. The outermost plane is 1.64 Å from the partner's first layer.", "work_of_separation_J_m2": 3.08, "work_of_parting_one_layer_within_the_wire_J_m2": 3.13, "found_by": "learned potentials' searches over translations and the number of the wire's formula units, with the lowest forms relaxed in r²SCAN. The orientation and termination were chosen, and the interface was kept sharp."}, "doubts": ["Some of these results are doubtful; see the notes after them."], "in_the_perfect_crystal": [{"form": "in place of Si", "r²SCAN": {"site_without_the_guest": {"neighbours": "4 Co at a mean 2.30 Å and 6 Si at a mean 2.66 Å", "Voronoi_volume_A3": 13.5}, "guest_to_neighbours_A": {"Co": [2.34, 2.35, 2.35, 2.35], "Si": [2.69, 2.69, 2.69, 2.69, 2.69, 2.69]}, "guest_Voronoi_volume_A3": 14.1, "largest_move_of_the_host_A": 0.05, "guest_Bader_charge_e": 1.43}}], "at_the_interface": [{"form": "in place of Si, 0.7 Å from the plane", "such_places_per_nm2": 6.13, "r²SCAN": {"site_without_the_guest": {"neighbours": "1 N at a mean 1.77 Å and 3 Co at a mean 2.32 Å", "Voronoi_volume_A3": 13.2}, "guest_to_neighbours_A": {"N": [1.91], "Co": [2.37, 2.37, 2.42], "Si": [2.56, 2.77, 2.84, 2.85, 2.88, 3.14]}, "guest_Voronoi_volume_A3": 14.4, "largest_move_of_the_host_A": 0.18, "guest_Bader_charge_e": 1.57, "segregation_energy_eV": -0.33}}, {"form": "in place of Si, 2.3 Å from the plane", "such_places_per_nm2": 6.13, "r²SCAN": {"site_without_the_guest": {"neighbours": "4 Co at a mean 2.31 Å and 6 Si at a mean 2.65 Å", "Voronoi_volume_A3": 13.2}, "guest_to_neighbours_A": {"Co": [2.27, 2.31, 2.36, 2.64], "Si": [2.53, 2.62, 2.67, 2.7, 2.73, 2.78]}, "guest_Voronoi_volume_A3": 14.0, "largest_move_of_the_host_A": 0.2, "guest_Bader_charge_e": 1.4, "segregation_energy_eV": -0.07}}, {"form": "in place of Si, 2.2 Å from the plane (the roomiest site)", "such_places_per_nm2": 2.04, "r²SCAN": {"site_without_the_guest": {"neighbours": "4 Co at a mean 2.31 Å and 6 Si at a mean 2.66 Å", "Voronoi_volume_A3": 13.6}, "guest_to_neighbours_A": {"Co": [2.34, 2.34, 2.34, 2.38], "Si": [2.68, 2.68, 2.68, 2.69, 2.69, 2.69]}, "guest_Voronoi_volume_A3": 14.0, "largest_move_of_the_host_A": 0.06, "guest_Bader_charge_e": 1.43, "segregation_energy_eV": 0.04}}, {"form": "in place of Si, 1.1 Å from the plane (the tightest site)", "such_places_per_nm2": 2.04, "r²SCAN": {"site_without_the_guest": {"neighbours": "1 N at a mean 1.86 Å, 3 Co at a mean 2.24 Å and 6 Si at a mean 2.55 Å", "Voronoi_volume_A3": 11.5}, "guest_to_neighbours_A": {"N": [1.94], "Co": [2.28, 2.28, 2.28], "Si": [2.6, 2.6, 2.6, 2.63, 2.63, 2.63]}, "guest_Voronoi_volume_A3": 12.4, "largest_move_of_the_host_A": 0.12, "guest_Bader_charge_e": 1.44, "segregation_energy_eV": 0.26}}], "lowest_form": {"segregation_energy_eV": {"r²SCAN": -0.33, "PBEsol": -0.19, "RPBE": -0.2}, "agreement": "The methods agree on the sign. In r²SCAN, PBEsol and RPBE the interface binds the guest. They span 0.14 eV, or 42% of the largest."}, "cohesion": {"method": "The cell is parted between its two materials by 13 Å of vacuum, with a dipole correction, and relaxed. The change in the work of separation is the guest's energy on the faces less that in its lowest form at the interface (Rice and Wang's measure), so a positive one strengthens it and a negative one embrittles it. This is ideal brittle parting, with no plasticity, and it matters only as far as the guest gathers there. r²SCAN relaxed 4 of the potential's forms on the faces. The two materials stay joined at the cell's second interface.", "lab_check": "This sort missed its lab check, of the sign of a guest's effect on adhesion. With the guest in the lowest form that counted on either face, r²SCAN (in some cases r²SCAN+rVV10) had the right sign in 12 of 13 cases where it lowers a measured adhesion, and in 6 of 11 where it raises one (3 of 11 before we found values on oxides' faces unsound, and stopped counting them). With the guest kept on the wire's face those were 9 of 13 and 9 of 11. Most of the measurements are loose, and a bare face can be far more reactive than a real one.", "doubts": ["Some of these results are doubtful; see the notes after them."], "with_the_guest_on_the_face_of_the_wire": {"form": "in place of Si, 2.9 Å beneath the outermost plane of the face of CoSi2", "r²SCAN": {"site_without_the_guest": {"neighbours": "4 Co at a mean 2.30 Å and 6 Si at a mean 2.66 Å", "Voronoi_volume_A3": 13.5}, "guest_to_neighbours_A": {"Co": [2.34, 2.36, 2.36, 2.37], "Si": [2.67, 2.67, 2.67, 2.72, 2.72, 2.72]}, "guest_Voronoi_volume_A3": 14.2, "largest_move_of_the_host_A": 0.11, "guest_Bader_charge_e": 1.43, "change_in_work_function_eV": 0.02, "segregation_energy_eV": -0.32}, "change_in_work_of_separation_eV_per_guest": {"r²SCAN": 0.01, "PBEsol": -0.09, "RPBE": -0.06}, "at_this_coverage": {"r²SCAN": {"J_m2": 0.0, "percent_of_the_clean_work": 0.1}}, "agreement": "In PBEsol and RPBE it lowers the work of separation of the interface. In r²SCAN the value is within 0.05 eV of zero. They span 0.10 eV, or 111% of the largest."}, "with_the_guest_on_the_face_of_the_other_material": {"form": "0.4 Å beyond the outermost plane of the face of Si3N4, with one Si site left empty on the other face", "r²SCAN": {"site_without_the_guest": {"neighbours": "3 Co at a mean 2.27 Å and 3 Si at a mean 2.61 Å"}, "guest_to_neighbours_A": {"N": [1.89, 2.13, 2.19], "Si": [2.5, 2.52]}, "largest_move_of_the_host_A": 0.54, "guest_Bader_charge_e": 1.77, "change_in_work_function_eV": -1.24}, "at_this_coverage": {"r²SCAN": {"J_m2": 0.13, "percent_of_the_clean_work": 4.3}}}, "notes_on_the_results": {"doubts": ["So its faces are metastable, and the value of a guest that disturbs them is unsure by up to about 0.8 eV.", "The bare Si3N4 is rough and soft. "]}}, "structure": {"about": "The lowest form at the interface, relaxed in r²SCAN, in Å, from the guest outwards. The interface is normal to z.", "cell": [[7.517, 0.0, 0.0], [-3.759, 6.51, 0.0], [3.759, -2.17, 27.273]], "atoms": "Ti 0.00 0.00 0.00; N -0.79 0.09 1.73; Co 0.18 -2.12 -1.03; Co 1.97 1.05 -0.80; Co -1.79 1.42 -0.79; Si -1.66 -0.87 -1.75; Si 0.20 2.30 -1.54; Si -2.09 1.17 1.53; Si 2.10 -1.04 -1.62; Si 2.27 0.92 1.52; Si 0.02 -0.33 3.13; N 1.57 0.39 3.05; Si -3.56 0.12 -0.36; Si 2.14 -2.94 -0.02; N 0.18 -2.03 3.10; N 2.49 -2.32 1.61; Si -1.70 1.30 -3.14; Si 0.16 -1.95 -3.27; N -3.59 0.14 1.49; Si 2.02 1.23 -3.12; N -2.19 2.07 3.03; Co -1.72 -0.86 -3.97; Si 1.72 -2.74 3.07; Si -1.21 -3.01 3.07; Co 2.08 -0.93 -3.90; Co 0.18 2.35 -3.89; N -0.80 0.17 4.56; Si -3.76 2.22 -1.62; Si 4.08 -1.68 1.50; Si 0.19 0.18 -4.69; Co 4.18 -2.05 -0.78; Si -2.19 1.16 4.50; Si 2.38 0.84 4.51; Si 3.97 -2.01 -3.13; N 2.56 -2.26 4.51; N 2.54 2.55 4.52; Co -3.62 2.37 -3.87; N -4.98 2.61 1.63; Si -3.60 0.20 -4.68; N 3.94 0.15 4.48; Si -0.01 -0.31 6.00; Si -1.71 3.41 -4.68; N 4.89 -2.03 3.02; N 1.56 0.39 5.97; Si -5.34 3.23 0.00; Si 4.13 -1.55 4.49; N 0.18 -2.01 6.00; Si -1.71 -0.90 -6.24; Si 2.06 -0.91 -6.21; Si 0.18 2.35 -6.20; N -2.18 2.11 5.96; Si 1.76 -2.69 5.98; Si -1.19 -3.04 5.98; Co 0.18 0.18 -6.97; N -0.80 0.18 7.45; Si -3.59 2.36 -6.20; Si -2.20 1.19 7.42; Si 2.38 0.84 7.42; Co -3.59 0.19 -6.98; Co -1.70 3.44 -6.97; Si 0.18 -1.99 -7.74; N 4.93 -2.03 5.95; Si -5.49 3.45 -4.69; Si -1.70 1.27 -7.73; Si 2.05 1.26 -7.74; N 2.58 -2.24 7.43; N 2.55 2.55 7.44; N 3.95 0.16 7.41; Si 4.15 -1.54 7.41; Si 3.94 -1.99 -7.73; Si 0.00 -0.30 8.90; N 1.56 0.41 8.88; N 0.19 -2.00 8.91; Si 0.16 0.18 -9.26; N -2.17 2.11 8.88; Si 1.75 -2.69 8.90; Si -1.19 -3.02 8.90; Co -5.46 3.43 -6.98; Si -3.58 0.18 -9.27; Si -1.68 3.46 -9.25; Co 0.18 -1.99 -10.04; Co -1.73 1.30 -10.04; Co 2.04 1.21 -10.04; N 4.93 -2.02 8.88; N -0.78 0.16 10.36; Si -2.18 1.15 10.32; Si 2.40 0.88 10.32; Co -3.53 -1.98 -10.04; N 2.55 -2.24 10.36; Si -1.66 -0.88 -10.80; Si 0.18 2.35 -10.71; Si 2.07 -0.96 -10.80; N 3.95 0.17 10.32; Si 4.10 -1.52 10.32; Si -5.44 3.41 -9.26; Si -3.63 2.36 -10.80; Si 0.03 -0.19 11.87; N 1.61 0.45 11.76; N 0.19 -2.00 11.87; N -2.16 2.05 11.76; Si 1.84 -2.77 11.87; Si -1.78 1.40 -12.29; Si 1.99 1.10 -12.29; Si 0.19 -2.00 -12.38; N 6.32 -3.92 10.36; N 4.87 -2.00 11.76; Si -3.40 -2.00 -12.29; Co 0.19 2.34 -12.96; Co -1.54 -0.69 -13.14; Co 2.18 -1.16 -13.14; Si 1.97 1.08 13.38; Si -1.79 1.43 13.38; Si 6.22 -3.05 11.87; Co -3.84 2.36 -13.14; Si -3.57 0.17 -13.54; Si 4.14 -2.00 13.38"}, "notes_on_the_results": {"doubts": ["This cell is only 7.5 Å wide, so its energies depend on the coverage. "]}, "run_times": ["relaxations with the learned potential PET-MAD, which propose the guest's sites, 3 runs (96 to 116 atoms): 52 to 345 s each on 16 vCPUs (AMD EPYC, Intel Xeon).", "r²SCAN relaxation, 16 runs (96 to 116 atoms): 70 to 615 s each on 8 vCPUs (AMD EPYC, Intel Xeon).", "r²SCAN single point, with a search for lower electronic states, in the DFT code, 7 runs (96 to 116 atoms): 477 to 1,468 s each on 8 vCPUs (AMD EPYC, Intel Xeon).", "PBEsol stresses of the perfect crystal, for its lattice, in the DFT code (3 atoms): 6 s on 16 vCPUs (AMD EPYC).", "PBEsol single point, with a search for lower electronic states, in the DFT code, 4 runs (96 to 116 atoms): 275 to 718 s each on 8 vCPUs (AMD EPYC, Intel Xeon).", "RPBE stresses of the perfect crystal, for its lattice, in the DFT code (3 atoms): 6 s on 16 vCPUs (AMD EPYC).", "RPBE single point, with a search for lower electronic states, in the DFT code, 4 runs (96 to 116 atoms): 215 to 634 s each on 8 vCPUs (AMD EPYC, Intel Xeon).", "r²SCAN single point, with a search for lower electronic states, in the DFT code (116 atoms): 40 s on one H200.", "r²SCAN single point, with a search for lower electronic states, in the DFT code, 2 runs (116 atoms): 34 to 43 s each on one H100.", "PBEsol single point, with a search for lower electronic states, in the DFT code, 2 runs (116 atoms): 21 to 28 s each on one H100.", "PBEsol single point, with a search for lower electronic states, in the DFT code (116 atoms): 23 s on one H200.", "RPBE single point, with a search for lower electronic states, in the DFT code, 2 runs (116 atoms): 21 to 25 s each on one H100.", "RPBE single point, with a search for lower electronic states, in the DFT code (116 atoms): 22 s on one H200."]}